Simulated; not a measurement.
{"series": "Ions by the loss of F from SiF₄₋ₙ(OH)ₙ, in the gas", "what_changes": "the number of F ligands that OH replaces, n", "about": "These values are gathered from the members' own records, and the series may have further members that aren't given here. A pair of members is compared in the methods that have both. The methods disagree on it if two put it in opposite orders, each by more than any stated margin, and it's otherwise too close to tell if one is within that margin. Signs are counted likewise. A percentage is null where the mean size is within the margin. Agreement between methods doesn't show that they're right.", "quantities": [{"quantity": "the threshold at 0 K of dissociative attachment, with the electron on what is lost, in eV", "methods_and_checks": ["A threshold is the least energy that an electron has to bring for the parts at rest, with no barrier or resonance calculated, and a negative one means that the step gives out energy. Single points in PySCF, in a triple-zeta basis with diffuse functions (quadruple zeta for CCSD(T)), on ωB97X-D3(BJ) structures, with a shared spin–orbit shift and, unless the value is vertical, zero-point energy. A member may never have been made. Each ion has the lowest form that any start reached. Other isomers weren't searched for, and may lie lower. Thresholds of attachment aren't checked against measurements."], "members": [{"member": "e⁻ + SiF4 → SiF3 + F⁻", "ωB97M-V": 3.68, "PBE0-D3(BJ)": 3.52, "r²SCAN-D4": 3.56, "B2GP-PLYP-D3(BJ)": 3.59, "CCSD(T)": 3.75}, {"member": "e⁻ + SiF3(OH) → SiF2(OH) + F⁻", "ωB97M-V": 3.71, "PBE0-D3(BJ)": 3.54, "r²SCAN-D4": 3.56, "B2GP-PLYP-D3(BJ)": 3.61, "CCSD(T)": 3.76}, {"member": "e⁻ + SiF2(OH)2 → SiF(OH)2 + F⁻", "ωB97M-V": 3.73, "PBE0-D3(BJ)": 3.55, "r²SCAN-D4": 3.57, "B2GP-PLYP-D3(BJ)": 3.63, "CCSD(T)": 3.76}, {"member": "e⁻ + SiF(OH)3 → Si(OH)3 + F⁻", "ωB97M-V": 3.73, "PBE0-D3(BJ)": 3.55, "r²SCAN-D4": 3.56, "B2GP-PLYP-D3(BJ)": 3.63, "CCSD(T)": 3.76}], "agreement": {"margin": 0.05, "all methods": {"on_each_member's_sign": {"agree": 4, "disagree": 0}, "on_each_pair's_order": {"agree": 0, "disagree": 0, "too_close_to_tell": 6}}, "PBE0-D3(BJ) against ωB97M-V": {"on_each_member's_sign": {"agree": 4, "disagree": 0}, "on_each_pair's_order": {"agree": 0, "disagree": 0, "too_close_to_tell": 6}, "mean_difference": -0.173, "mean_absolute_difference_as_percent_of_the_mean_size": 4.6, "mean_absolute_difference_in_changes_between_members_as_percent_of_their_mean_size": null}, "r²SCAN-D4 against ωB97M-V": {"on_each_member's_sign": {"agree": 4, "disagree": 0}, "on_each_pair's_order": {"agree": 0, "disagree": 0, "too_close_to_tell": 6}, "mean_difference": -0.15, "mean_absolute_difference_as_percent_of_the_mean_size": 4.0, "mean_absolute_difference_in_changes_between_members_as_percent_of_their_mean_size": null}, "B2GP-PLYP-D3(BJ) against ωB97M-V": {"on_each_member's_sign": {"agree": 4, "disagree": 0}, "on_each_pair's_order": {"agree": 0, "disagree": 0, "too_close_to_tell": 6}, "mean_difference": -0.0975, "mean_absolute_difference_as_percent_of_the_mean_size": 2.6, "mean_absolute_difference_in_changes_between_members_as_percent_of_their_mean_size": null}, "CCSD(T) against ωB97M-V": {"on_each_member's_sign": {"agree": 4, "disagree": 0}, "on_each_pair's_order": {"agree": 0, "disagree": 0, "too_close_to_tell": 6}, "mean_difference": 0.045, "mean_absolute_difference_as_percent_of_the_mean_size": 1.2, "mean_absolute_difference_in_changes_between_members_as_percent_of_their_mean_size": null}}}, {"quantity": "the threshold at 0 K of dissociative ionisation, in eV", "methods_and_checks": ["A threshold is the least energy that an electron has to bring for the parts at rest, with no barrier or resonance calculated, and a negative one means that the step gives out energy. Single points in PySCF, in a triple-zeta basis with diffuse functions (quadruple zeta for CCSD(T)), on ωB97X-D3(BJ) structures, with a shared spin–orbit shift and, unless the value is vertical, zero-point energy. A member may never have been made. Each ion has the lowest form that any start reached. Other isomers weren't searched for, and may lie lower. The check that follows covers only the members that are marked as within it. On 16 measured thresholds of dissociative ionisation (of halomethanes, three hydrides and three carbonyls), ωB97M-V is off by a mean of 0.25 eV (2.1%), which passes the limit of 3% that was set beforehand, as do its trends."], "members": [{"member": "e⁻ + SiF4 → SiF3⁺ + F + 2 e⁻", "ωB97M-V": 16.02, "PBE0-D3(BJ)": 15.98, "r²SCAN-D4": 16.09, "B2GP-PLYP-D3(BJ)": 16.06, "CCSD(T)": 16.17}, {"member": "e⁻ + SiF3(OH) → SiF2(OH)⁺ + F + 2 e⁻", "ωB97M-V": 15.15, "PBE0-D3(BJ)": 15.1, "r²SCAN-D4": 15.21, "B2GP-PLYP-D3(BJ)": 15.17, "CCSD(T)": 15.3}, {"member": "e⁻ + SiF2(OH)2 → SiF(OH)2⁺ + F + 2 e⁻", "ωB97M-V": 14.38, "PBE0-D3(BJ)": 14.31, "r²SCAN-D4": 14.42, "B2GP-PLYP-D3(BJ)": 14.38, "CCSD(T)": 14.52}, {"member": "e⁻ + SiF(OH)3 → Si(OH)3⁺ + F + 2 e⁻", "ωB97M-V": 13.66, "PBE0-D3(BJ)": 13.58, "r²SCAN-D4": 13.7, "B2GP-PLYP-D3(BJ)": 13.66, "CCSD(T)": 13.8}], "agreement": {"margin": 0.05, "all methods": {"on_each_member's_sign": {"agree": 4, "disagree": 0}, "on_each_pair's_order": {"agree": 6, "disagree": 0}}, "PBE0-D3(BJ) against ωB97M-V": {"on_each_member's_sign": {"agree": 4, "disagree": 0}, "on_each_pair's_order": {"agree": 6, "disagree": 0}, "mean_difference": -0.06, "mean_absolute_difference_as_percent_of_the_mean_size": 0.4, "mean_absolute_difference_in_changes_between_members_as_percent_of_their_mean_size": 1.8}, "r²SCAN-D4 against ωB97M-V": {"on_each_member's_sign": {"agree": 4, "disagree": 0}, "on_each_pair's_order": {"agree": 6, "disagree": 0}, "mean_difference": 0.0525, "mean_absolute_difference_as_percent_of_the_mean_size": 0.4, "mean_absolute_difference_in_changes_between_members_as_percent_of_their_mean_size": 1.4}, "B2GP-PLYP-D3(BJ) against ωB97M-V": {"on_each_member's_sign": {"agree": 4, "disagree": 0}, "on_each_pair's_order": {"agree": 6, "disagree": 0}, "mean_difference": 0.015, "mean_absolute_difference_as_percent_of_the_mean_size": 0.1, "mean_absolute_difference_in_changes_between_members_as_percent_of_their_mean_size": 1.8}, "CCSD(T) against ωB97M-V": {"on_each_member's_sign": {"agree": 4, "disagree": 0}, "on_each_pair's_order": {"agree": 6, "disagree": 0}, "mean_difference": 0.145, "mean_absolute_difference_as_percent_of_the_mean_size": 1.0, "mean_absolute_difference_in_changes_between_members_as_percent_of_their_mean_size": 0.5}}}, {"quantity": "the threshold at 0 K of dissociative attachment, with the electron on what remains, in eV", "methods_and_checks": ["A threshold is the least energy that an electron has to bring for the parts at rest, with no barrier or resonance calculated, and a negative one means that the step gives out energy. Single points in PySCF, in a triple-zeta basis with diffuse functions (quadruple zeta for CCSD(T)), on ωB97X-D3(BJ) structures, with a shared spin–orbit shift and, unless the value is vertical, zero-point energy. A member may never have been made. Each ion has the lowest form that any start reached. Other isomers weren't searched for, and may lie lower. Thresholds of attachment aren't checked against measurements."], "members": [{"member": "e⁻ + SiF4 → SiF3⁻ + F", "ωB97M-V": 4.47, "PBE0-D3(BJ)": 4.45, "r²SCAN-D4": 4.68, "B2GP-PLYP-D3(BJ)": 4.64, "CCSD(T)": 4.71}, {"member": "e⁻ + SiF3(OH) → SiF2(OH)⁻ + F", "ωB97M-V": 4.87, "PBE0-D3(BJ)": 4.85, "r²SCAN-D4": 5.06, "B2GP-PLYP-D3(BJ)": 5.02, "CCSD(T)": 5.07}, {"member": "e⁻ + SiF2(OH)2 → SiF(OH)2⁻ + F", "ωB97M-V": 5.28, "PBE0-D3(BJ)": 5.25, "r²SCAN-D4": 5.45, "B2GP-PLYP-D3(BJ)": 5.42, "CCSD(T)": 5.45}, {"member": "e⁻ + SiF(OH)3 → Si(OH)3⁻ + F", "ωB97M-V": 5.62, "PBE0-D3(BJ)": 5.57, "r²SCAN-D4": 5.75, "B2GP-PLYP-D3(BJ)": 5.73, "CCSD(T)": 5.74}], "agreement": {"margin": 0.05, "all methods": {"on_each_member's_sign": {"agree": 4, "disagree": 0}, "on_each_pair's_order": {"agree": 6, "disagree": 0}}, "PBE0-D3(BJ) against ωB97M-V": {"on_each_member's_sign": {"agree": 4, "disagree": 0}, "on_each_pair's_order": {"agree": 6, "disagree": 0}, "mean_difference": -0.03, "mean_absolute_difference_as_percent_of_the_mean_size": 0.6, "mean_absolute_difference_in_changes_between_members_as_percent_of_their_mean_size": 2.6}, "r²SCAN-D4 against ωB97M-V": {"on_each_member's_sign": {"agree": 4, "disagree": 0}, "on_each_pair's_order": {"agree": 6, "disagree": 0}, "mean_difference": 0.175, "mean_absolute_difference_as_percent_of_the_mean_size": 3.5, "mean_absolute_difference_in_changes_between_members_as_percent_of_their_mean_size": 6.7}, "B2GP-PLYP-D3(BJ) against ωB97M-V": {"on_each_member's_sign": {"agree": 4, "disagree": 0}, "on_each_pair's_order": {"agree": 6, "disagree": 0}, "mean_difference": 0.142, "mean_absolute_difference_as_percent_of_the_mean_size": 2.8, "mean_absolute_difference_in_changes_between_members_as_percent_of_their_mean_size": 4.9}, "CCSD(T) against ωB97M-V": {"on_each_member's_sign": {"agree": 4, "disagree": 0}, "on_each_pair's_order": {"agree": 6, "disagree": 0}, "mean_difference": 0.183, "mean_absolute_difference_as_percent_of_the_mean_size": 3.6, "mean_absolute_difference_in_changes_between_members_as_percent_of_their_mean_size": 10.1}}}]}